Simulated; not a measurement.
{"formula": "Sr2Mn2O5", "space_group": "Cmmm", "property": "altermagnetism and spin splitting", "method": {"name": "r²SCAN+U (U = 1.7 eV on Mn)", "program": "dft", "known_error": "Its classing of a given order agreed with a second analysis for all 137 antiferromagnets in our tests, so it is as sure as the calculated order and structure."}, "notes": ["These values belong to the calculated collinear order, which may well not be the real one, and another order would have others.", "The remaining notes are on the crystal's structure and ground state.", "In our tests on oxides, the gap in r²SCAN with a U missed measured ones by 0.5 eV on average, and was about as often too wide as too narrow.", "r²SCAN+U can choose the wrong magnetic order, or give one to a crystal that really has none."], "structure": {"cell": {"a": 7.709, "b": 8.257, "c": 3.65}, "sites": [["Sr", "4e", 0.25, 0.25, 0], ["Mn", "2c", 0.5, 0, 0.5], ["Mn", "2d", 0, 0, 0.5], ["O", "2a", 0, 0, 0], ["O", "4h", 0.257, 0, 0.5], ["O", "4j", 0, 0.2732, 0.5]], "relaxed_in": "r²SCAN+U (U = 1.7 eV on Mn)", "starting_structure": "a calculated one from the Materials Project"}, "values": {"is_altermagnet": false, "largest_spin_moment_within_a_sphere_μB": 3.13}, "measured": ["Measured on Sr2Mn2O5 (Pbam): ordered moment 3.44 μB (for Mn, at 20 K, by neutron diffraction, on a powder).", "Measured on Sr2Mn2O5 (Pbam): ordered moment 3.44 μB (for Mn, 20 K, neutron powder diffraction)."], "ground_state": {"method": "r²SCAN+U", "program": "dft", "energy_above_hull_meV_per_atom": 66, "magnetic_order": "antiferromagnetic"}, "notes_on_the_results": {"notes": ["In the calculated order, spins are opposed in all of the Mn1–Mn1 pairs at 3.65 Å and in all of the Mn2–Mn2 pairs at 3.65 Å. An element's sites are numbered as they come in the structure. The real crystal's pattern can be another.", "It isn't an altermagnet, since a translation takes one spin's atoms to the other's, which makes the two spins' bands the same at every k-point. None of the orders that were searched is one.", "The remaining notes are on the crystal's structure and ground state.", "The crystal lies 66 meV per atom above another structure of this formula, a measured one (COD 1001352) in space group Pbam."]}}